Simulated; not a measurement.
{"formula": "MnSeO3", "space_group": "Pnma", "property": "orbital make-up of the electronic states", "method": {"name": "r²SCAN+U (U = 1.7 eV on Mn), with Löwdin's projections of the states", "program": "our DFT code", "known_error": "In our tests on eleven compounds of Cr to Ni, VASP's U, which acts on other orbitals than our DFT code's, gave the d states 1 to 9 points more of the valence edge, in one made the lowest empty state another band's, and moved the d states' centre up by up to 0.4 eV and the anion's p down by up to 0.6 in the five where those were compared, while another choice of orbitals often changes a share by 10 to 60% of itself."}, "notes": ["Our DFT code projects the states on free atoms' orbitals, made orthogonal by Löwdin's method, and our own script averages over energy, so counts and shares are approximate.", "A shell's centre is the mean energy of the middle 80% of its filled states, over all its element's atoms, and its marks are the means around their 10% and 90% points. Its count includes its share of the bonds, so a formally empty shell has one too.", "What a shell has below the lowest energy that is counted, as in the 2s bands of N, O and F, is left out, so its count can be short.", "Energies are from the valence-band top, and states are counted down to −12 eV. A shell may have gaps between its marks, so its centre is a mean and needn't be a level. Weight in a distant band can pull a mark far out, and the centre too.", "The U lowers the filled states of the shell that it acts on and raises the empty ones, so these figures depend on its size.", "The shares of the highest filled and the lowest empty state are means over any states that are degenerate with them. Those within 0.3 eV can differ, since a flatter band nearby can outweigh that state.", "The rest of the states lies in shells that aren't named, such as most elements' outer s, or in no orbital, as between the atoms. Most metals' empty p shells aren't projected on, so their neighbours' counts and shares take in part of that weight.", "These states are calculated without spin–orbit coupling, which would split Se 4p.", "The remaining notes are on the crystal's structure and ground state.", "A real form can lie above another if it is made at high pressure or temperature. DFT can also misrank two forms, as r²SCAN puts rutile above anatase, and hcp Co above bcc.", "In our tests on oxides of divalent Mn or Ni, the gap in r²SCAN with a U was mostly too narrow, by up to 1.8 eV.", "r²SCAN+U can choose the wrong magnetic order, or give one to a crystal that really has none."], "structure": {"cell": {"a": 6.115, "b": 7.88, "c": 5.153}, "sites": [["Mn", "4a", 0, 0, 0], ["Se", "4c", 0.0258, 0.25, 0.4823], ["O", "4c", 0.077, 0.25, 0.8097], ["O", "8d", 0.1804, 0.0828, 0.3673]], "relaxed_in": "r²SCAN+U (U = 1.7 eV on Mn)", "starting_structure": "a calculated one from the Materials Project"}, "values": {"filled_shells": {"Mn 3d": {"electrons_per_atom": 5.2, "centre_eV": -2.33, "lower_mark_eV": -4.5, "upper_mark_eV": -0.4}, "Se 4p": {"electrons_per_atom": 2.1, "centre_eV": -5.58, "lower_mark_eV": -6.9, "upper_mark_eV": -1.6}, "O 2p": {"electrons_per_atom": 5.0, "centre_eV": -3.67, "lower_mark_eV": -6.9, "upper_mark_eV": -1.1}}, "shares_within_0.3_eV_of_the_valence_band_top_percent": {"O 2p": 43, "Mn 3d": 43, "Se 4p": 6, "the rest": 8}, "shares_within_0.3_eV_of_the_conduction_band_bottom_percent": {"Se 4p": 41, "Mn 3d": 21, "O 2p": 17, "the rest": 21}, "shares_of_the_highest_filled_state_percent": {"O 2p": 48, "Mn 3d": 40, "Se 4p": 5, "the rest": 7}, "shares_of_the_lowest_empty_state_percent": {"Se 4p": 52, "O 2p": 15, "Mn 3d": 14, "the rest": 19}}, "ground_state": {"method": "r²SCAN+U", "program": "our DFT code", "energy_above_hull_meV_per_atom": 10, "magnetic_order": "antiferromagnetic"}, "notes_on_the_results": {"notes": ["The remaining notes are on the crystal's structure and ground state.", "The crystal lies 10 meV per atom above another structure of this formula, a measured one (COD 7008301) in space group P2_1/c."]}, "run_times": {"this_property": ["Our DFT code, r²SCAN+U single point with density of states (20 atoms, 80 k-points, 693-point k-mesh for the density of states, spin-polarised): 88 s on 16 vCPUs (AMD EPYC)."]}}